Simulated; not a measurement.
{"formula": "Ba(H2Se)(SeH)2", "space_group": "Pmc2_1", "property": "band gap", "method": {"name": "HSE06, without phonons or spin–orbit coupling, but for the values that name the coupling", "program": "dft", "known_error": "In our tests on 150 semiconductors to which it gave 1 to 4 eV, HSE06 missed the measured gap by 0.3 eV on average, and was up to about 1 eV too narrow in ionic ones."}, "notes": ["Coordinates of k are in the reciprocal axes of the conventional cell."], "caution": "The crystal's structure or ground state is in some doubt; see the notes after the results.", "structure": {"cell": {"a": 4.695, "b": 9.821, "c": 7.045}, "sites": [["Ba", "2a", 0, 0.1762, 0], ["H", "2b", 0.5, 0.1097, 0.4357], ["H", "2b", 0.5, 0.405, 0.2002], ["H", "4c", 0.2235, 0.3885, 0.5126], ["Se", "2a", 0, 0.2785, 0.5077], ["Se", "2b", 0.5, -0.021, 0.768], ["Se", "2b", 0.5, 0.4102, 0.9914]], "relaxed_in": "r²SCAN+rVV10", "starting_structure": "a calculated one from the Open Quantum Materials Database"}, "values": {"band_gap_eV": 4.0, "gap_type": "indirect", "valence_top_at": "Γ", "conduction_bottom_at": "zone-boundary point k = (0, 0.5, 0)", "least_direct_gap_eV": 4.04, "least_direct_gap_at": "zone-boundary point k = (0, 0.5, 0)", "band_gap_with_spin_orbit_eV": 3.95}, "ground_state": {"method": "r²SCAN+rVV10", "program": "dft", "energy_above_hull_meV_per_atom": 8, "band_gap_eV": 3.43, "magnetic_order": "none"}, "notes_on_the_results": {"notes": ["The gap with spin–orbit coupling is HSE06's, less the 0.05 eV that the coupling takes from the gap in r²SCAN on this structure.", "The remaining notes are on the crystal's structure and ground state.", "The crystal's relaxation moved far from the starting structure."]}, "run_times": {"this_property": ["HSE06 single point with band energies (16 atoms, 16 k-points, bands at 6 k-points): 31 s on 16 vCPUs (Intel Xeon).", "r²SCAN single point, 2 runs (16 atoms): 16 s (36 k-points) and 33 s (120 k-points) on 4 vCPUs (Intel Xeon).", "r²SCAN single point with band energies (16 atoms, 36 k-points, bands at 67 k-points): 20 s on 16 vCPUs (Intel Xeon).", "r²SCAN single point with band energies (16 atoms, 36 k-points, bands at 8 k-points): 16 s on 4 vCPUs (Intel Xeon).", "r²SCAN+SOC single point with band energies (16 atoms, 36 k-points, with a search for the band edges over many further k-points): 81 s on 16 vCPUs (Intel Xeon).", "Together these used 40 vCPU-minutes.", "Of these, the runs added for a study of the band edges with spin–orbit coupling (methods run: r²SCAN, r²SCAN+SOC) used 31 vCPU-minutes.", "A calculation may also rest on runs that weren't added for it."]}}